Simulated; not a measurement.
{"formula": "Y3AgGa", "space_group": "Cmcm", "property": "relaxed structure and formation energy", "method": {"name": "r²SCAN", "program": "dft", "known_error": "On alloys and other crystals with few anions or none in our tests, it missed measured formation enthalpies by 0.05 eV per atom and volumes by 1.5% on average. Its competing phases and elements may have used any of our builds. Put on one zero, their energies agreed within 0.13 meV per atom in nine of ten, but about one magnetic run in fifty ended in another state."}, "notes": ["A learned potential took the relaxation's first steps, and DFT finished it. No distortion of lower symmetry was looked for, except any that an order of spins or orbitals brings, so the crystal may be unstable against one.", "The hull is built from a list of measured and predicted phases of these elements, in the same method. Most of those were relaxed by a learned potential and then loosely by DFT, which in a few left the potential's cell as it was.", "In our tests the cohesive energies of 22 transition metals missed by 0.4 eV per atom on average, and a compound carries its elements' errors in proportion.", "The states at the Fermi level are averaged over about 0.1 eV.", "A label such as Y1 counts that element's sites, in the structure's order.", "The formation energy is relative to hcp Y (ferromagnetic in r²SCAN, unlike the real metal; the moments lower that metal by about 40 meV per Y atom), fcc Ag and α-Ga.", "Our list of phases has no other structure of this formula, so none was compared.", "r²SCAN can give a metal moments that are too large, or that the real one lacks, and can choose the wrong order."], "structure": {"cell": {"a": 5.107, "b": 19.468, "c": 5.146}, "sites": [["Y", "4c", 0, 0.066, 0.25], ["Y", "4c", 0, 0.2496, 0.25], ["Y", "4c", 0, 0.4332, 0.25], ["Ag", "4c", 0, 0.6563, 0.25], ["Ga", "4c", 0, 0.8424, 0.25]], "relaxed_in": "r²SCAN", "before_relaxation": {"source": "a calculated one from the Alexandria database", "space_group": "Cmcm", "cell": {"a": 5.057, "b": 20.209, "c": 5.057}, "sites": [["Y", "4c", 0, 0.0667, 0.25], ["Y", "4c", 0, 0.25, 0.25], ["Y", "4c", 0, 0.4332, 0.25], ["Ag", "4c", 0, 0.6606, 0.25], ["Ga", "4c", 0, 0.8413, 0.25]]}}, "values": {"formation_energy_eV_per_atom": -0.402, "energy_above_hull_meV_per_atom": 56, "cohesive_energy_eV_per_atom": 4.02, "band_gap_eV": 0.0, "states_at_fermi_level_per_eV_per_atom": 0.63, "unenhanced_sommerfeld_coefficient_mJ_per_K2_per_mol_of_atoms": 1.48, "density_g_per_cm3": 5.77, "volume_Å3_per_atom": 25.58, "magnetic_order": "antiferromagnetic", "kind_of_order_is_decided_in_this_method": true, "net_moment_μB_per_formula_unit": 0.0, "dimensions_of_bonding": 3, "is_polar": false, "nearest_neighbours_Å": {"Y–Ag": 3.1, "Y–Ga": 3.11}, "neighbours": {"Y1": "2 Ag at 3.10 Å, 2 Ga at 3.13 Å and 9 Y at 3.57 to 3.64 Å", "Y2": "4 Ga at 3.13 Å, 4 Ag (2 at 3.13 and 2 at 3.16 Å) and 6 Y (1 at 3.57, 1 at 3.58 and 4 at 3.62 Å)", "Y3": "2 Ga at 3.11 Å, 2 Ag at 3.11 Å and 9 Y at 3.58 to 3.66 Å", "Ag": "8 Y at 3.10 to 3.16 Å", "Ga": "8 Y (2 at 3.11 and 6 at 3.13 Å) [cube]"}, "shortest_distances_of_other_pairs_Å": {"Ag–Ga": 3.62}, "lowest_mixture_of_other_formulas": [{"formula": "Y3Ga2", "space_group": "I4/mcm", "share_of_atoms": 0.5, "formation_energy_eV_per_atom": -0.653, "structure_is_from": "the Materials Project"}, {"formula": "Y2Ag", "space_group": "Pnma", "share_of_atoms": 0.3, "formation_energy_eV_per_atom": -0.221, "structure_is_by_analogy": true}, {"formula": "YAg", "space_group": "Pm-3m", "share_of_atoms": 0.2, "formation_energy_eV_per_atom": -0.323, "structure_is_from": "the Materials Project"}], "energy_above_that_mixture_meV_per_atom": 56}, "run_times": {"relaxation_and_ground_state": ["The learned potential PET-MAD, first guess at the structure, which DFT may not use (10 atoms): 18 s on 4 vCPUs (AMD EPYC).", "r²SCAN single point, 8 runs (10 atoms): from 13 s (128 k-points, light settings) to 37 s (128 k-points, spin-polarised, light settings) on 4 vCPUs (AMD EPYC), summing to 3.3 min.", "r²SCAN single point, 17 runs (spin-polarised): from 19 s (20 atoms, 64 k-points, light settings) to 73 s (40 atoms, 32 k-points, light settings) on 16 vCPUs, summing to 9.6 min.", "r²SCAN relaxation, 2 runs (spin-polarised): 29 s (20 atoms, 72 k-points, 5 steps) and 33 s (10 atoms, 144 k-points, 6 steps) on 16 vCPUs (AMD EPYC).", "r²SCAN single point, 2 runs (10 atoms, 128 k-points, spin-polarised, light settings): 2.4 to 2.6 min each on 4 vCPUs (AMD EPYC).", "r²SCAN single point (20 atoms, 64 k-points, spin-polarised, light settings): 93 s on 16 vCPUs (AMD EPYC).", "r²SCAN single point with band energies (20 atoms, 192 k-points, bands at 143 k-points, spin-polarised): 2.2 min on 16 vCPUs (AMD EPYC).", "Together these used 4.4 vCPU-hours."]}}